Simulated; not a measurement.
{"material": "amorphous Si₆₀C₂₂N₁₈ at 2.381 g/cm³", "family": "covalent amorphous films", "design": {"base": "Si", "second": "C", "second_percent": 22, "third": "N", "third_percent": 18, "fourth": null, "fourth_percent": 0, "packing": 91}, "nominal_atomic_percent": {"C": 22.0, "N": 18.0, "Si": 60.0}, "method": "One cell of this glass, which learned potentials quenched from the melt and DFT then relaxed. One cell's values scatter about the glass's. Springs hindered gas molecules from forming while it was hot, and where there is Si they also hinder any O from bonding to C or H. The density is an input. So fast a quench leaves far more dangling bonds than a real film has, and the composition may really crystallise or unmix. VASP then calculated the cells in r²SCAN+rVV10 at one k-point, without spin. A cell counts as relaxed if no force is over 0.15 eV/Å. A learned potential proposes how the ions follow a strain or a field, and directions in which it slides are pinned. That can leave one cell's modulus a fifth too high. The moduli are Voigt's averages, an upper bound. Neighbours are counted within 0.4 Å of the sum of their covalent radii but not across four-membered rings, and their means are over the atoms other than hydrogen. The mean bond length averages each kind of bond's median, and leaves out bonds to hydrogen. The formation energy is from the elements' crystals and molecules, whose runs had their own cutoff and k-meshes, with no correction. The electrons' responses are plain r²SCAN's. The spectrum is of independent electrons on a finer mesh, with the empty bands raised by HSE06's shift. The index is at 633 nm, from ε∞ in a finite field, with that spectrum's dispersion. A defect's absorption can pull a cell's index below √ε∞.", "check_against_measurements": {"summary": "Against measurements on deposited films, at their measured densities, this method's mean error, and its root-mean-square error in a change, were: Young's modulus 15% high and 31% (9 cases, and 4 with no value); index 31% high and 76% (10 cases, and 7 with no value); dielectric constant κ 4% low and 23% (13 cases, and 1 with no value). Over amorphous materials of all sorts, they were 1% high and 2% for 50 bond lengths, and 1% high and 13% for 53 coordination numbers. The index did no better than predicting no change. No formation energy or thermal conductivity was compared.", "properties": {"Young's modulus": {"bar": "missed, with an error in a change of 31%, against a bar of 22% and 143% for predicting no change", "least_change_taken_as_resolved": "37%"}, "dielectric constant κ": {"bar": "missed, with an error in a change of 23%, against a bar of 15% and 40% for predicting no change", "least_change_taken_as_resolved": "27%"}, "mean bond length": {"bar": "missed, with an error in a change of 2.7% among films, against a bar of 2% and 22% for predicting no change", "least_change_taken_as_resolved": "4%"}, "mean coordination number": {"bar": "missed, with an error in a change of 13% (15% among films), against a bar of 10% and 69% for predicting no change", "least_change_taken_as_resolved": "17%"}}, "failed": {"refractive index": "an error in a change of 76%, against a bar of 3.5% and 18% for predicting no change"}}, "atoms_in_the_cell": {"C": 22, "N": 18, "Si": 60}, "density_g_per_cm3": 2.381, "youngs_modulus_gpa": 153.18, "mean_coordination": 3.66, "mean_bond_length_angstrom": 1.987, "formation_energy_ev_per_atom": -0.087, "pressure_gpa": -4.618, "bulk_modulus_gpa": 74.938, "shear_modulus_gpa": 66.064, "hse06_gap_between_levels_at_gamma_ev": 0.697, "failures": ["It gave no response to a field. Its Born charges missed their sum rule by over 0.1 e an atom, as a stalled run's can, and it is left out."], "structure_from_the_learned_potential": {"cubic_cell_side_angstrom": 11.536, "positions_angstrom": {"C": [[2.98, 0.024, 8.923], [5.281, 10.55, 1.763], [3.393, 3.807, 1.339], [0.623, 0.849, 7.165], [5.94, 2.116, 2.009], [3.334, 2.289, 6.82], [8.771, 3.988, 10.286], [3.129, 8.428, 8.773], [10.165, 6.672, 8.978], [4.508, 1.157, 11.16], [2.925, 3.344, 9.721], [7.27, 1.085, 10.796], [1.027, 3.696, 5.551], [10.397, 7.983, 0.133], [11.411, 3.963, 8.339], [6.006, 2.006, 5.724], [9.985, 1.285, 9.231], [3.292, 10.483, 4.438], [1.144, 1.177, 4.449], [9.848, 10.97, 0.076], [2.675, 5.426, 7.639], [1.288, 6.085, 10.505]], "N": [[3.05, 0.833, 1.987], [2.783, 10.408, 11.459], [5.358, 7.851, 0.268], [5.459, 0.941, 8.373], [0.227, 6.438, 6.278], [7.614, 9.687, 0.175], [3.74, 2.054, 3.929], [3.816, 8.136, 2.759], [9.398, 9.581, 9.41], [8.507, 4.803, 7.453], [7.715, 2.388, 8.08], [0.466, 10.969, 9.883], [8.077, 0.233, 2.115], [4.169, 5.858, 10.293], [5.284, 10.178, 10.254], [5.415, 3.905, 7.778], [9.86, 2.198, 6.361], [5.754, 3.719, 11.036]], "Si": [[6.137, 2.283, 7.561], [4.065, 2.307, 2.251], [3.881, 11.438, 0.824], [10.866, 2.012, 7.833], [3.635, 3.808, 7.994], [9.045, 8.191, 8.411], [1.679, 9.514, 5.263], [2.724, 0.652, 3.707], [10.01, 4.359, 0.122], [6.543, 7.472, 8.292], [1.475, 3.822, 1.826], [1.388, 7.075, 5.022], [0.863, 4.888, 6.899], [1.092, 4.111, 9.947], [0.691, 2.983, 3.945], [4.084, 7.271, 1.339], [1.857, 7.019, 0.614], [4.37, 2.783, 5.329], [10.289, 11.172, 9.846], [7.029, 4.763, 10.398], [8.141, 11.375, 0.437], [0.201, 2.809, 0.124], [2.943, 1.495, 10.22], [11.142, 7.514, 7.508], [8.537, 3.213, 6.757], [9.23, 9.275, 11.14], [6.842, 5.432, 3.936], [5.935, 9.468, 0.231], [5.966, 2.143, 0.159], [1.623, 2.07, 6.128], [4.648, 5.038, 4.69], [0.151, 11.496, 5.504], [9.565, 0.951, 2.774], [10.939, 6.546, 10.686], [0.193, 8.652, 1.071], [9.653, 3.311, 2.33], [3.538, 10.004, 9.89], [7.223, 3.429, 2.663], [11.158, 11.154, 1.335], [8.452, 2.121, 9.638], [9.703, 4.878, 8.738], [4.049, 4.214, 11.005], [3.969, 0.623, 7.525], [4.585, 10.51, 5.926], [3.767, 5.281, 2.481], [1.492, 6.02, 2.788], [7.17, 3.282, 4.965], [4.203, 9.668, 3.037], [4.473, 8.344, 7.292], [9.407, 0.845, 5.24], [2.781, 6.527, 9.317], [1.353, 0.027, 11.272], [5.725, 6.757, 10.466], [6.445, 0.405, 2.66], [1.558, 8.988, 7.673], [6.785, 5.084, 8.099], [3.422, 6.442, 6.172], [6.61, 0.345, 5.082], [5.711, 0.335, 9.966], [1.279, 11.158, 8.381]]}}, "structure_relaxed_by_dft": {"cubic_cell_side_angstrom": 11.536, "positions_angstrom": {"C": [[2.973, 0.03, 8.935], [5.273, 10.518, 1.773], [3.43, 3.771, 1.341], [0.595, 0.854, 7.175], [5.937, 2.067, 2.02], [3.331, 2.274, 6.845], [8.752, 4.01, 10.262], [3.127, 8.427, 8.778], [10.194, 6.693, 8.968], [4.507, 1.142, 11.175], [2.943, 3.329, 9.713], [7.273, 1.095, 10.795], [1.072, 3.687, 5.558], [10.421, 7.999, 0.138], [11.416, 3.985, 8.311], [6.01, 1.937, 5.757], [10.002, 1.333, 9.264], [3.295, 10.465, 4.461], [1.165, 1.155, 4.473], [9.85, 10.978, 0.074], [2.694, 5.421, 7.659], [1.303, 6.076, 10.51]], "N": [[3.053, 0.808, 2.001], [2.764, 10.409, 11.463], [5.336, 7.849, 0.278], [5.464, 0.936, 8.401], [0.273, 6.444, 6.255], [7.607, 9.693, 0.175], [3.748, 2.049, 3.933], [3.76, 8.127, 2.752], [9.401, 9.607, 9.418], [8.5, 4.84, 7.447], [7.732, 2.395, 8.065], [0.458, 10.97, 9.88], [8.067, 0.208, 2.112], [4.179, 5.848, 10.301], [5.282, 10.172, 10.267], [5.43, 3.894, 7.773], [9.793, 2.214, 6.326], [5.754, 3.704, 11.044]], "Si": [[6.148, 2.26, 7.586], [4.079, 2.269, 2.246], [3.885, 11.414, 0.832], [10.86, 2.058, 7.82], [3.654, 3.798, 7.999], [9.085, 8.213, 8.406], [1.699, 9.497, 5.287], [2.737, 0.64, 3.725], [9.895, 4.372, 0.173], [6.541, 7.487, 8.31], [1.526, 3.755, 1.88], [1.453, 7.064, 5.017], [0.891, 4.892, 6.889], [1.149, 4.122, 9.869], [0.728, 2.953, 3.969], [4.057, 7.283, 1.329], [1.838, 6.967, 0.655], [4.367, 2.702, 5.357], [10.284, 11.173, 9.848], [7.008, 4.772, 10.399], [8.14, 11.383, 0.422], [0.204, 3.026, 0.084], [2.954, 1.498, 10.227], [11.163, 7.516, 7.494], [8.488, 3.273, 6.733], [9.225, 9.28, 11.155], [6.336, 5.661, 3.143], [5.933, 9.463, 0.246], [5.967, 2.13, 0.169], [1.629, 2.046, 6.143], [4.824, 4.981, 4.889], [0.137, 11.501, 5.511], [9.511, 1.018, 2.747], [10.942, 6.548, 10.685], [0.233, 8.72, 1.016], [9.523, 3.396, 2.336], [3.539, 10.007, 9.89], [7.141, 3.393, 2.715], [11.156, 11.177, 1.347], [8.443, 2.157, 9.652], [9.71, 4.899, 8.73], [4.059, 4.193, 11.006], [3.98, 0.611, 7.548], [4.592, 10.497, 5.953], [3.978, 5.188, 2.482], [1.713, 5.946, 2.825], [6.978, 3.335, 4.975], [4.191, 9.647, 3.041], [4.499, 8.354, 7.317], [9.39, 0.825, 5.225], [2.8, 6.528, 9.322], [1.345, 0.014, 11.266], [5.729, 6.752, 10.491], [6.43, 0.351, 2.676], [1.569, 8.996, 7.679], [6.774, 5.107, 8.112], [3.472, 6.442, 6.21], [6.624, 0.278, 5.102], [5.717, 0.327, 9.992], [1.277, 11.165, 8.382]]}}, "run_times": ["melt and quenches on learned NEPs in LAMMPS, and an anneal on PET-MAD-S 1.6, 6 runs (100 atoms): 5,688 to 6,465 s each on 4 vCPUs (AMD EPYC).", "r²SCAN+rVV10 relaxation in VASP, 6 runs (100 atoms): 619 to 905 s each on 16 vCPUs (AMD EPYC, Intel Xeon).", "r²SCAN response to a field in VASP, 4 runs (100 atoms): 796 to 2,638 s each on 16 vCPUs (AMD EPYC, Intel Xeon).", "r²SCAN+rVV10 force constants in VASP, 3 runs (100 atoms): 655 to 815 s each on 16 vCPUs (AMD EPYC).", "r²SCAN+rVV10 elastic constants in VASP, 6 runs (100 atoms): 596 to 1,571 s each on 16 vCPUs (AMD EPYC, Intel Xeon).", "HSE06 levels in VASP, 4 runs (100 atoms): 110 to 154 s each on 16 vCPUs (AMD EPYC).", "r²SCAN optical spectrum in VASP, 4 runs (100 atoms): 409 to 706 s each on 16 vCPUs (AMD EPYC).", "r²SCAN response to a field in VASP (again, by damped steps, as the Born charges had missed their sum rule), with no result: 9,314 s on 16 vCPUs (AMD EPYC).", "r²SCAN response to a field in VASP (again, by damped steps, as the Born charges had missed their sum rule), 2 runs (100 atoms): 2,501 to 6,761 s each on 16 vCPUs (AMD EPYC)."]}